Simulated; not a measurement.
{"formula": "Am2PN4", "space_group": "Pnma", "property": "magnetic ground state among collinear orders", "method": {"name": "r²SCAN", "program": "dft", "known_error": "On compounds of Ce, Yb and the actinides in our tests, it told rightly whether a magnet has a net moment or is an antiferromagnet in 29 of 41, and gave moments to 30 of 43 that have no magnetic order."}, "notes": ["The moments are spins alone, and a site's is that within a sphere whose radius is about 0.4 of its atom's shortest bond.", "A label such as Am1 counts that element's sites, in the structure's order.", "The values with spin–orbit coupling rest on a further run, with no atom moved and the spins started along c. All the others leave it out.", "The polarisation is averaged over about 0.1 eV.", "Nearly all the compounds of Am from which the hull is built are copies of like elements' compounds, so a missing competing phase is likelier than usual.", "A partly filled 5f shell has several states in r²SCAN, and a calculation can end in one that is up to 0.1 eV per atom above the lowest, with another gap and another ranking of the magnetic orders. In our tests, r²SCAN's volumes for metals with moments on americium ran from 4 to 15% too large. In our tests against measurement, r²SCAN bound trivalent americium too weakly, by about 0.8 eV for each Am atom, and tetravalent by 0.4. So it can make americium divalent where it really isn't.", "The moments on americium are the spins alone, without the orbital moment. In trivalent americium, the usual kind, the orbital moment cancels the spin, so americium may really have no moment.", "The fillings of the 5f orbitals in these states weren't compared, so some of the difference between them may not be a coupling of the spins.", "r²SCAN can give a metal moments that are too large, or that the real one lacks, and can choose the wrong order."], "caution": "Some of these results are doubtful; see the notes after them.", "structure": {"cell": {"a": 6.85, "b": 5.422, "c": 9.503}, "sites": [["Am", "4c", -0.0002, 0.25, 0.2004], ["Am", "4c", 0.1557, 0.25, 0.5695], ["P", "4c", 0.2155, 0.25, 0.9165], ["N", "4c", 0.3215, 0.25, 0.0723], ["N", "4c", 0.4801, 0.25, 0.5722], ["N", "8d", 0.2067, 0.5027, 0.3385]], "relaxed_in": "r²SCAN", "starting_structure": "a guess, made by putting other elements into another crystal's structure, with its cell estimated from like compounds, by learned potentials and a fit to DFT's volumes"}, "values": {"magnetic_order": "ferromagnetic", "kind_of_order_is_decided_in_this_method": true, "net_moment_μB_per_formula_unit": 11.0, "magnetisation_T": 1.45, "site_moments_μB": {"Am1": 5.21, "Am2": 5.31, "N1": -0.19, "N2": -0.18, "N3": -0.18}, "spin_polarisation_at_fermi_level_percent": 100, "whole_band_gap_of_the_insulating_spin_eV": 3.49, "with_spin_orbit": {"sizes_of_spin_moments_μB": {"Am": {"from": 4.98, "to": 5.08}, "N": 0.16}, "net_spin_moment_μB_per_formula_unit": 10.67}, "without_it_on_the_same_k_points": {"sizes_of_spin_moments_μB": {"Am": 5.26, "N": 0.18}, "net_spin_moment_μB_per_formula_unit": 11.0}, "list_of_orders": [{"order": "parallel spins", "energy_meV_per_magnetic_atom": 0}, {"order": "spins opposed in none of the Am1–Am1 pairs at 3.55 Å, half of the Am1–Am2 pairs at 3.64 Å, none of the Am2–Am2 pairs at 4.85 Å, half of the Am1–Am2 pairs at 5.39 Å, all of the Am1–Am1 pairs at 5.42 Å and all of the Am2–Am2 pairs at 5.42 Å", "energy_meV_per_magnetic_atom": 90}, {"order": "spins opposed in none of the Am1–Am1 pairs at 3.55 Å, half of the Am1–Am2 pairs at 3.64 Å, all of the Am2–Am2 pairs at 4.85 Å, half of the Am1–Am2 pairs at 5.39 Å, all of the Am1–Am1 pairs at 5.42 Å and all of the Am2–Am2 pairs at 5.42 Å", "energy_meV_per_magnetic_atom": 95}]}, "ground_state": {"method": "r²SCAN", "program": "dft", "energy_above_hull_meV_per_atom": 0}, "notes_on_the_results": {"notes": ["By their coarse meshes of k-points, the list's energies can be several meV off.", "The pairs that N bridges at over 140° are Am–N–Am at 5.17 to 5.42 Å (170 to 178°).", "This is the lowest state found from 17 collinear starts. The list's distances and energies, per Am, are from rougher runs with fewer k-points, on the structure relaxed from parallel spins. With the two compared states relaxed and with the full k-points, the best other state lies 80 meV per Am higher. The list leaves out further states, from +124 up.", "It is a half-metal, with its gap in the minority spin. DFT can miss strong correlation in the 5f bands of americium, so the real states at the Fermi level may be quite different."]}}